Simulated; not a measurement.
{"formula": "SrGe2", "space_group": "P-3m1", "property": "the band gap in LAK, TASK, mTASK or HLE17, semilocal stand-ins for a hybrid", "method": {"name": "a meta-GGA made for gaps, starting from the crystal as relaxed in r²SCAN", "program": "VASP 6.6.1", "settings": {"functional": "TASK"}, "run_in": "TASK", "in_general": "Each meta-GGA is self-consistent on the ground state's structure and magnetic order, without spin–orbit coupling. In our tests against measured gaps, mean errors for s–p semiconductors and wide-gap insulators were: TASK +0.1 and −0.5 eV, mTASK +0.4 and +0.5, LAK −0.2 and −2.4, HLE17 −0.3 and −1.7, and r²SCAN −0.6 and −2.5. All were low for oxides with empty d shells, and TASK averaged −0.7 in oxides and fluorides. VASP gives the levels, and our own scripts find the band edges. Any check in GPAW calls Libxc through a wrapper of our own for LAK and HLE17, and makes some of its PAW files afresh."}, "values": {"band_gap_in_TASK_in_eV": 0, "excess_of_the_least_direct_gap_over_the_band_gap_in_TASK_in_eV": null}, "structure": {"cell": {"a": 4.124, "c": 5.166}, "sites": [["Sr", "1a", 0, 0, 0], ["Ge", "2d", "1/3", "2/3", 0.4046]], "relaxed_in": "r²SCAN", "starting_structure": "a measured one from the Crystallography Open Database"}, "notes_on_the_results": {"notes": ["Band gap in TASK, by VASP, on the structure that r²SCAN gave: none, as the valence and conduction bands overlap, by at least 0.17 eV. The valence bands' top is at a point near k = (0.04, 0.04, 0.5), and the conduction bands' bottom at M. The bands cross or nearly do, for instance at a point near k = (0.04, 0.04, 0.5). Here k is in the reciprocal axes of the conventional cell.", "Band gap in r²SCAN itself, by our DFT code in the ground state: none, as the valence and conduction bands overlap, by at least 0.37 eV. The valence bands' top is at a point near k = (0.05, 0.05, 0.5), and the conduction bands' bottom at M. The bands cross or nearly do, for instance at a point near k = (0.05, 0.05, 0.5)."]}, "run_times": {"this_calculation": ["VASP, TASK ground state and band-edge search (3 atoms, 288 k-points): 2.8 min on 16 vCPUs (AMD EPYC)."]}}